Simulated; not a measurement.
{"series": "Capture at the (+2/+1) level of F_i in crystalline InGaZnO₄, with Ga and Zn ordered in rows, alone and with a neighbouring defect", "what_changes": "the neighbour", "about": "These values are gathered from the members' own records, and the series may have further members that aren't given here. A pair of members is compared in the methods that have both. The methods disagree on it if two put it in opposite orders, each by more than any stated margin, and it's otherwise too close to tell if one is within that margin. Signs are counted likewise. A percentage is null where the mean size is within the margin. Agreement between methods doesn't show that they're right.", "quantities": [{"quantity": "the level above the valence band, in eV", "methods_and_checks": ["DFT, in supercells of 120 to 224 sites, with the screened hybrid HSE06, r²SCAN with 1/ε∞ of exact exchange (DD-r²SCAN), the middle-range hybrid HISS and plain r²SCAN. Each has its own band edges and its own curves, along the line between the two charges' minima. A small v is a vacancy. HSE06's levels passed their lab check, missing 55 measured ones, mostly in Si, Ge and GaN, by 0.13 eV on average (10% of the gap), while HISS's and r²SCAN's failed it. HSE06's differences within a host missed by 0.14 eV, nearly their own mean size, its only three in oxides were about 0.4 eV too shallow, and no gate oxide or silicon nitride was checked."], "members": [{"member": "F_i", "note": "Its own record has further notes. It's outside the gap in r²SCAN. The search for starts, in HSE06 or r²SCAN, met a state well under its own lowest F_i(+1), at this charge or another, in which the host had rearranged further or another defect had formed. That state wasn't taken as a start.", "HSE06": 0.09, "HISS": 0.53}, {"member": "F_i–H_i", "note": "Its own record has further notes. The search for starts, in HSE06 or r²SCAN, met a state well under its own lowest F_i–H_i(+2), at this charge or another, in which the host had rearranged further or another defect had formed. That state wasn't taken as a start. The search for starts, in HSE06 or r²SCAN, met a state well under its own lowest F_i–H_i(+1), at this charge or another, in which the host had rearranged further or another defect had formed. That state wasn't taken as a start.", "HSE06": 0.05, "DD-r²SCAN": 0.69}, {"member": "Li_Zn–F_i", "note": "Its own record has further notes. The search for starts, in HSE06 or r²SCAN, met a state well under its own lowest Li_Zn–F_i(+2), at this charge or another, in which the host had rearranged further or another defect had formed. That state wasn't taken as a start.", "HISS": 0.53}, {"member": "F_O–F_i", "note": "It lies on site 1 of O's 4 kinds (2 Ga and 2 Zn at a mean 1.99 Å in the crystal). Its own record has further notes."}, {"member": "Al_Ga–F_i", "note": "Its own record has further notes. It's outside the gap in r²SCAN. The search for starts, in HSE06 or r²SCAN, met a state well under its own lowest Al_Ga–F_i(+1), at this charge or another, in which the host had rearranged further or another defect had formed. That state wasn't taken as a start.", "HSE06": 0.06, "DD-r²SCAN": 0.67}, {"member": "Si_Ga–F_i", "note": "Its own record has further notes. The search for starts, in HSE06 or r²SCAN, met a state well under its own lowest Si_Ga–F_i(+2), at this charge or another, in which the host had rearranged further or another defect had formed. That state wasn't taken as a start. The search for starts, in HSE06 or r²SCAN, met a state well under its own lowest Si_Ga–F_i(+1), at this charge or another, in which the host had rearranged further or another defect had formed. That state wasn't taken as a start.", "HSE06": 0.16, "DD-r²SCAN": 0.8}, {"member": "Hf_In–F_i", "note": "It lies on site 1 of In's 2 kinds (6 O at a mean 2.19 Å in the crystal). Its own record has further notes. It's outside the gap in r²SCAN. The search for starts, in HSE06 or r²SCAN, met a state well under its own lowest Hf_In–F_i(+2), at this charge or another, in which the host had rearranged further or another defect had formed. That state wasn't taken as a start.", "HISS": 0.72}, {"member": "W_In–F_i", "note": "It lies on site 1 of In's 2 kinds (6 O at a mean 2.19 Å in the crystal). Its own record has further notes.", "HSE06": 2.35, "DD-r²SCAN": 2.79, "HISS": 2.74, "r²SCAN": 1.53}]}, {"quantity": "the mean of the two charges' relaxation energies, in eV", "methods_and_checks": ["DFT, in supercells of 120 to 224 sites, with the screened hybrid HSE06, r²SCAN with 1/ε∞ of exact exchange (DD-r²SCAN), the middle-range hybrid HISS and plain r²SCAN. Each has its own band edges and its own curves, along the line between the two charges' minima. A small v is a vacancy. These missed their lab check: 20 in HSE06, mostly in GaN, were too large by 0.17 eV on average (53% of their mean), as an offset and not a factor, though changes within a host were good to 28%."], "members": [{"member": "F_i", "note": "Its own record has further notes. HSE06's, DD-r²SCAN's and HISS's rest on an extended curve.", "HSE06": 1.06, "DD-r²SCAN": 1.3, "HISS": 1.41}, {"member": "F_i–H_i", "note": "Its own record has further notes. HSE06's, DD-r²SCAN's and HISS's rest on an extended curve.", "HSE06": 1.12, "DD-r²SCAN": 1.25, "HISS": 1.34}, {"member": "Li_Zn–F_i", "note": "Its own record has further notes. HSE06's, DD-r²SCAN's and HISS's rest on an extended curve.", "HSE06": 1.03, "DD-r²SCAN": 1.27, "HISS": 1.42}, {"member": "F_O–F_i", "note": "It lies on site 1 of O's 4 kinds (2 Ga and 2 Zn at a mean 1.99 Å in the crystal). Its own record has further notes. HSE06's, DD-r²SCAN's and HISS's rest on an extended curve.", "HSE06": 1.15, "DD-r²SCAN": 1.28, "HISS": 1.37}, {"member": "Al_Ga–F_i", "note": "Its own record has further notes. HSE06's, DD-r²SCAN's and HISS's rest on an extended curve.", "HSE06": 1.04, "DD-r²SCAN": 1.31, "HISS": 1.43}, {"member": "Si_Ga–F_i", "note": "Its own record has further notes. HSE06's rests on an extended curve.", "HSE06": 1.16, "DD-r²SCAN": 1.28, "HISS": 1.35}, {"member": "Hf_In–F_i", "note": "It lies on site 1 of In's 2 kinds (6 O at a mean 2.19 Å in the crystal). Its own record has further notes. HSE06's, DD-r²SCAN's and HISS's rest on an extended curve. In HSE06 the relaxation energy of Hf_In–F_i(+2) is from a calculated point that the curves leave out, where the carrier has partly spread.", "HSE06": 2.86, "DD-r²SCAN": 3.1, "HISS": 3.47}, {"member": "W_In–F_i", "note": "It lies on site 1 of In's 2 kinds (6 O at a mean 2.19 Å in the crystal). Its own record has further notes. r²SCAN's rests on an extended curve.", "HSE06": 1.05, "DD-r²SCAN": 1.14, "HISS": 1.18, "r²SCAN": 0.89}], "agreement": {"margin": 0.03, "all methods": {"on_each_member's_sign": {"agree": 8, "disagree": 0}, "on_each_pair's_order": {"agree": 10, "disagree": 9, "too_close_to_tell": 9}}, "DD-r²SCAN against HSE06": {"on_each_member's_sign": {"agree": 8, "disagree": 0}, "on_each_pair's_order": {"agree": 10, "disagree": 2, "too_close_to_tell": 16}, "mean_difference": 0.183, "mean_absolute_difference_as_percent_of_the_mean_size": 13.9, "mean_absolute_difference_in_changes_between_members_as_percent_of_their_mean_size": 16.7}, "HISS against HSE06": {"on_each_member's_sign": {"agree": 8, "disagree": 0}, "on_each_pair's_order": {"agree": 10, "disagree": 9, "too_close_to_tell": 9}, "mean_difference": 0.312, "mean_absolute_difference_as_percent_of_the_mean_size": 23.9, "mean_absolute_difference_in_changes_between_members_as_percent_of_their_mean_size": 36.3}}}, {"quantity": "the classical barrier to capturing an electron, in eV, where the level is in the gap and the curves give one under 2.5", "methods_and_checks": ["DFT, in supercells of 120 to 224 sites, with the screened hybrid HSE06, r²SCAN with 1/ε∞ of exact exchange (DD-r²SCAN), the middle-range hybrid HISS and plain r²SCAN. Each has its own band edges and its own curves, along the line between the two charges' minima. A small v is a vacancy. These missed their lab check: half of 16 in HSE06 were 0.12 to 2.3 eV where the measured activation energy is under 0.09, so a high one doesn't show that the real capture is slow."], "members": [{"member": "F_i", "note": "Its own record has further notes. HSE06's, DD-r²SCAN's and HISS's rest on an extended curve."}, {"member": "F_i–H_i", "note": "Its own record has further notes. HSE06's, DD-r²SCAN's and HISS's rest on an extended curve."}, {"member": "Li_Zn–F_i", "note": "Its own record has further notes. HSE06's, DD-r²SCAN's and HISS's rest on an extended curve."}, {"member": "F_O–F_i", "note": "It lies on site 1 of O's 4 kinds (2 Ga and 2 Zn at a mean 1.99 Å in the crystal). Its own record has further notes. HSE06's, DD-r²SCAN's and HISS's rest on an extended curve."}, {"member": "Al_Ga–F_i", "note": "Its own record has further notes. HSE06's, DD-r²SCAN's and HISS's rest on an extended curve."}, {"member": "Si_Ga–F_i", "note": "Its own record has further notes. HSE06's, DD-r²SCAN's and HISS's rest on an extended curve."}, {"member": "Hf_In–F_i", "note": "It lies on site 1 of In's 2 kinds (6 O at a mean 2.19 Å in the crystal). Its own record has further notes. HSE06's, DD-r²SCAN's and HISS's rest on an extended curve.", "HSE06": 0.09, "DD-r²SCAN": 0.03, "HISS": 0.08}, {"member": "W_In–F_i", "note": "It lies on site 1 of In's 2 kinds (6 O at a mean 2.19 Å in the crystal). Its own record has further notes. DD-r²SCAN's and HISS's rest on an extended curve.", "HSE06": 0.04, "DD-r²SCAN": 0.0, "HISS": 0.0}]}, {"quantity": "the classical barrier to capturing a hole, in eV, where the level is in the gap and the curves give one under 2.5", "methods_and_checks": ["DFT, in supercells of 120 to 224 sites, with the screened hybrid HSE06, r²SCAN with 1/ε∞ of exact exchange (DD-r²SCAN), the middle-range hybrid HISS and plain r²SCAN. Each has its own band edges and its own curves, along the line between the two charges' minima. A small v is a vacancy. These missed their lab check: half of 16 in HSE06 were 0.12 to 2.3 eV where the measured activation energy is under 0.09, so a high one doesn't show that the real capture is slow."], "members": [{"member": "F_i", "note": "Its own record has further notes. DD-r²SCAN's rests on an extended curve.", "DD-r²SCAN": 0.06}, {"member": "F_i–H_i", "note": "Its own record has further notes. HSE06's and DD-r²SCAN's rest on an extended curve.", "DD-r²SCAN": 0.06}, {"member": "Li_Zn–F_i", "note": "Its own record has further notes. DD-r²SCAN's rests on an extended curve.", "DD-r²SCAN": 0.05}, {"member": "F_O–F_i", "note": "It lies on site 1 of O's 4 kinds (2 Ga and 2 Zn at a mean 1.99 Å in the crystal). Its own record has further notes. HSE06's and DD-r²SCAN's rest on an extended curve.", "DD-r²SCAN": 0.05}, {"member": "Al_Ga–F_i", "note": "Its own record has further notes. DD-r²SCAN's rests on an extended curve.", "DD-r²SCAN": 0.06}, {"member": "Si_Ga–F_i", "note": "Its own record has further notes.", "DD-r²SCAN": 0.04, "HISS": 0.09}, {"member": "Hf_In–F_i", "note": "It lies on site 1 of In's 2 kinds (6 O at a mean 2.19 Å in the crystal). Its own record has further notes."}, {"member": "W_In–F_i", "note": "It lies on site 1 of In's 2 kinds (6 O at a mean 2.19 Å in the crystal). Its own record has further notes."}]}]}